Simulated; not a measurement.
{"formula": "Ta3Nb2Mo", "space_group": "P2_1/m", "property": "orbital make-up of the electronic states", "method": {"name": "r²SCAN, with Löwdin's projections of the states", "program": "our DFT code", "known_error": "In our tests on 61 crystals, our DFT code and VASP agreed within 0.05 eV on a centre and 1 point on a share nine times in ten, but another choice of orbitals often changes a share by 10 to 60% of itself, and typically moves a centre by 0.1 eV, or by 0.3 for an early metal's d and 0.7 for a metal's p."}, "notes": ["Our DFT code projects the states on free atoms' orbitals, made orthogonal by Löwdin's method, and our own script averages over energy, so counts and shares are approximate.", "A shell's centre is the mean energy of the middle 80% of its filled states, over all its element's atoms, and its marks are the means around their 10% and 90% points. Its count includes its share of the bonds, so a formally empty shell has one too.", "Energies are from the Fermi level, and states are counted down to −17 eV. A shell may have gaps between its marks, so its centre is a mean and needn't be a level. Weight in a distant band can pull a mark far out, and the centre too.", "Densities of states are of both spins, and are converged to about 5%, except beside narrow peaks and in dips. Those at the Fermi level are averaged over about 0.1 eV, so beside a steep edge they take in its tail.", "The rest of the states lies in shells that aren't named, such as most elements' outer s, or in no orbital, as between the atoms. Most metals' empty p shells aren't projected on, so their neighbours' counts and shares take in part of that weight.", "These states are calculated without spin–orbit coupling, which would split Ta 5d."], "structure": {"cell": {"a": 5.648, "b": 4.612, "c": 8.094, "beta": 90.07}, "sites": [["Ta", "2e", 0.0007, 0.25, 0.263], ["Ta", "2e", 0.4972, 0.25, 0.2444], ["Ta", "2e", 0.6738, 0.25, 0.5773], ["Nb", "2e", 0.3243, 0.25, 0.9101], ["Nb", "2e", 0.8246, 0.25, 0.92], ["Mo", "2e", 0.1715, 0.25, 0.5839]], "relaxed_in": "r²SCAN", "starting_structure": "a calculated one from the Alexandria database"}, "values": {"filled_shells": {"Ta 5d": {"electrons_per_atom": 3.9, "centre_eV": -1.88, "lower_mark_eV": -3.7, "upper_mark_eV": -0.4}, "Nb 4d": {"electrons_per_atom": 4.3, "centre_eV": -1.72, "lower_mark_eV": -3.6, "upper_mark_eV": -0.4}, "Mo 4d": {"electrons_per_atom": 5.3, "centre_eV": -1.99, "lower_mark_eV": -3.9, "upper_mark_eV": -0.6}}, "states_at_the_fermi_level_per_eV_per_atom": 1.0, "mean_states_per_eV_per_atom_in_ranges_from_the_fermi_level": {"−1.5 to 0 eV": 1.32, "−0.3 to 0 eV": 1.15, "0 to 0.3 eV": 0.96, "0 to 1.5 eV": 0.56}, "shares_at_the_fermi_level_percent": {"Ta 5d": 46, "Nb 4d": 30, "Mo 4d": 10, "the rest": 15}, "states_at_the_fermi_level_per_eV_per_atom_of_its_element": {"Ta 5d": 0.91, "Nb 4d": 0.89, "Mo 4d": 0.61}}, "ground_state": {"method": "r²SCAN", "program": "our DFT code", "energy_above_hull_meV_per_atom": 18, "magnetic_order": "none"}, "notes_on_the_results": {"notes": ["Within 1.5 eV of the Fermi level the density of states, per eV and atom and averaged over about 0.1 eV, is highest (1.53) at −0.65 eV. It stays above half of that from −2.08 to +0.33 eV, which reaches beyond those 1.5 eV. Within 1.5 eV of the Fermi level it is lowest (0.34) at +0.95 eV."]}, "run_times": {"this_property": ["Our DFT code, r²SCAN single point with density of states (12 atoms, 280 k-points, 1,344-point k-mesh for the density of states): 56 s on 16 vCPUs (AMD EPYC)."]}}